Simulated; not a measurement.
{"formula": "ErCuSi", "space_group": "P6_3/mmc", "property": "electric field gradients and quadrupole couplings", "method": {"name": "r²SCAN", "program": "our DFT code", "known_error": "In our tests on 74 crystals, 83 quadrupole couplings of various elements lay typically 10% from the measured ones, and within 25% four times in five, though small ones can be far off."}, "notes": ["The gradients are for atoms at rest. Vzz is the tensor's principal value of largest size. A coupling is the size of eQVzz/h, for the isotope's tabulated quadrupole moment Q (Stone, IAEA, INDC(NDS)-0833, 2021).", "In our tests on five metals of lanthanides with 4f in the core, each relaxed in both codes, our DFT code's and VASP's gradients at atoms other than the lanthanide and Pt differed by up to a quarter, and small ones and their asymmetries by more.", "Any hyperfine field from the 4f moments of Er is left out.", "The remaining notes are on the crystal's structure and ground state.", "Er is calculated as trivalent, with its 4f electrons held in the core, so their moment and levels are left out. Its PAW file is pslibrary's, regenerated with an added f projector that was set by agreement with VASP."], "caution": "Some of these results are doubtful; see the notes after them.", "structure": {"cell": {"a": 4.087, "c": 7.442}, "sites": [["Er", "2a", 0, 0, 0], ["Cu", "2c", "1/3", "2/3", 0.25], ["Si", "2d", "1/3", "2/3", 0.75]], "relaxed_in": "r²SCAN", "starting_structure": "a measured one from the Crystallography Open Database"}, "values": {"sites": {"Er": {"Vzz_1e21_V_per_m2": null}, "Cu": {"Vzz_1e21_V_per_m2": 7.14, "asymmetry": 0.0, "Vzz_axis": "along c", "isotope": "63Cu", "quadrupole_coupling_size_MHz": 38.0, "highest_NQR_line_MHz": 19.0}, "Si": {"Vzz_1e21_V_per_m2": 0.48, "asymmetry": 0.0}}}, "ground_state": {"method": "r²SCAN", "program": "our DFT code", "energy_above_hull_meV_per_atom": 0, "magnetic_order_without_4f_moments": "none"}, "notes_on_the_results": {"notes": ["In 10²¹ V/m², Vzz comes out as −3.42 (asymmetry 0.00) at Er. That isn't given as a value, since the 4f electrons are frozen as a round shell, which leaves out their own gradient.", "By Löwdin's projections, Cu's d orbitals hold 9.68 electrons, and dxy + dx²−y² − (dxz + dyz)/2 − dz² is −0.07, with z along the axis of Vzz. These counts move charge from anions to cations, so they compare only between sites with like neighbours, and to about 0.03 electron. A positive imbalance makes Vzz more positive, but uneven p orbitals, which aren't counted, often outweigh it.", "At Si, a coarser mesh of k-points may change the gradient by up to a quarter, or by 0.04 × 10²¹ V/m² where it is small.", "The remaining notes are on the crystal's structure and ground state.", "Only estimates put some other structures of this formula higher, so one may still be lower. They rest partly on a stored DFT result in VASP's r²SCAN, shifted by a fit to the scale of our DFT code's r²SCAN, and partly on a structure that a learned potential relaxed, and DFT didn't."]}, "run_times": {"this_property": ["Our DFT code, r²SCAN single point with electric field gradients, 2 runs (6 atoms): 19 s (2,304 k-points) and 33 s (4,400 k-points) on 4 vCPUs (AMD EPYC).", "Our DFT code, r²SCAN single point (6 atoms, 1,008 k-points): 12 s on 4 vCPUs (AMD EPYC).", "Together these used 4.3 vCPU-minutes."]}}